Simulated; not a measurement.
{"series": "Ions by the loss of H from SbH₃₋ₙMeₙ, in the gas", "what_changes": "the number of H ligands that Me replaces, n", "about": "These values are gathered from the members' own records, and the series may have further members that aren't given here. A pair of members is compared in the methods that have both. The methods disagree on it if two put it in opposite orders, each by more than any stated margin, and it's otherwise too close to tell if one is within that margin. Signs are counted likewise. A percentage is null where the mean size is within the margin. Agreement between methods doesn't show that they're right.", "quantities": [{"quantity": "the threshold at 0 K of dissociative attachment, with the electron on what is lost, in eV", "methods_and_checks": ["A threshold is the least energy that an electron has to bring for the parts at rest, with no barrier or resonance calculated, and a negative one means that the step gives out energy. Single points in PySCF, in a triple-zeta basis with diffuse functions (quadruple zeta for CCSD(T)), on ωB97X-D3(BJ) structures, with a shared spin–orbit shift and, unless the value is vertical, zero-point energy. A member may never have been made. Each ion has the lowest form that any start reached. Other isomers weren't searched for, and may lie lower. Thresholds of attachment aren't checked against measurements."], "members": [{"member": "e⁻ + SbH3 → SbH2 + H⁻", "ωB97M-V": 2.01, "PBE0-D3(BJ)": 2.13, "r²SCAN-D4": 2.05, "B2GP-PLYP-D3(BJ)": 2.19, "CCSD(T)": 2.05}, {"member": "e⁻ + SbH2Me → SbHMe + H⁻", "ωB97M-V": 2.02, "PBE0-D3(BJ)": 2.13, "r²SCAN-D4": 2.05, "B2GP-PLYP-D3(BJ)": 2.2, "CCSD(T)": 2.07}, {"member": "e⁻ + SbHMe2 → SbMe2 + H⁻", "ωB97M-V": 2.03, "PBE0-D3(BJ)": 2.13, "r²SCAN-D4": 2.05, "B2GP-PLYP-D3(BJ)": 2.21, "CCSD(T)": 2.08}], "agreement": {"margin": 0.05, "all methods": {"on_each_member's_sign": {"agree": 3, "disagree": 0}, "on_each_pair's_order": {"agree": 0, "disagree": 0, "too_close_to_tell": 3}}, "PBE0-D3(BJ) against ωB97M-V": {"on_each_member's_sign": {"agree": 3, "disagree": 0}, "on_each_pair's_order": {"agree": 0, "disagree": 0, "too_close_to_tell": 3}, "mean_difference": 0.11, "mean_absolute_difference_as_percent_of_the_mean_size": 5.4, "mean_absolute_difference_in_changes_between_members_as_percent_of_their_mean_size": null}, "r²SCAN-D4 against ωB97M-V": {"on_each_member's_sign": {"agree": 3, "disagree": 0}, "on_each_pair's_order": {"agree": 0, "disagree": 0, "too_close_to_tell": 3}, "mean_difference": 0.03, "mean_absolute_difference_as_percent_of_the_mean_size": 1.5, "mean_absolute_difference_in_changes_between_members_as_percent_of_their_mean_size": null}, "B2GP-PLYP-D3(BJ) against ωB97M-V": {"on_each_member's_sign": {"agree": 3, "disagree": 0}, "on_each_pair's_order": {"agree": 0, "disagree": 0, "too_close_to_tell": 3}, "mean_difference": 0.18, "mean_absolute_difference_as_percent_of_the_mean_size": 8.9, "mean_absolute_difference_in_changes_between_members_as_percent_of_their_mean_size": null}, "CCSD(T) against ωB97M-V": {"on_each_member's_sign": {"agree": 3, "disagree": 0}, "on_each_pair's_order": {"agree": 0, "disagree": 0, "too_close_to_tell": 3}, "mean_difference": 0.0467, "mean_absolute_difference_as_percent_of_the_mean_size": 2.3, "mean_absolute_difference_in_changes_between_members_as_percent_of_their_mean_size": null}}}, {"quantity": "the threshold at 0 K of dissociative ionisation, in eV", "methods_and_checks": ["A threshold is the least energy that an electron has to bring for the parts at rest, with no barrier or resonance calculated, and a negative one means that the step gives out energy. Single points in PySCF, in a triple-zeta basis with diffuse functions (quadruple zeta for CCSD(T)), on ωB97X-D3(BJ) structures, with a shared spin–orbit shift and, unless the value is vertical, zero-point energy. A member may never have been made. Each ion has the lowest form that any start reached. Other isomers weren't searched for, and may lie lower. The check that follows covers only the members that are marked as within it. On 16 measured thresholds of dissociative ionisation (of halomethanes, three hydrides and three carbonyls), ωB97M-V is off by a mean of 0.25 eV (2.1%), which passes the limit of 3% that was set beforehand, as do its trends."], "members": [{"member": "e⁻ + SbH3 → SbH2⁺ + H + 2 e⁻", "ωB97M-V": 11.41, "PBE0-D3(BJ)": 11.45, "r²SCAN-D4": 11.6, "B2GP-PLYP-D3(BJ)": 11.31, "CCSD(T)": 11.37}, {"member": "e⁻ + SbH2Me → SbHMe⁺ + H + 2 e⁻", "ωB97M-V": 10.77, "PBE0-D3(BJ)": 10.77, "r²SCAN-D4": 10.9, "B2GP-PLYP-D3(BJ)": 10.7, "CCSD(T)": 10.78}, {"member": "e⁻ + SbHMe2 → SbMe2⁺ + H + 2 e⁻", "ωB97M-V": 10.26, "PBE0-D3(BJ)": 10.23, "r²SCAN-D4": 10.34, "B2GP-PLYP-D3(BJ)": 10.2, "CCSD(T)": 10.29}], "agreement": {"margin": 0.05, "all methods": {"on_each_member's_sign": {"agree": 3, "disagree": 0}, "on_each_pair's_order": {"agree": 3, "disagree": 0}}, "PBE0-D3(BJ) against ωB97M-V": {"on_each_member's_sign": {"agree": 3, "disagree": 0}, "on_each_pair's_order": {"agree": 3, "disagree": 0}, "mean_difference": 0.00333, "mean_absolute_difference_as_percent_of_the_mean_size": 0.2, "mean_absolute_difference_in_changes_between_members_as_percent_of_their_mean_size": 6.1}, "r²SCAN-D4 against ωB97M-V": {"on_each_member's_sign": {"agree": 3, "disagree": 0}, "on_each_pair's_order": {"agree": 3, "disagree": 0}, "mean_difference": 0.133, "mean_absolute_difference_as_percent_of_the_mean_size": 1.2, "mean_absolute_difference_in_changes_between_members_as_percent_of_their_mean_size": 9.6}, "B2GP-PLYP-D3(BJ) against ωB97M-V": {"on_each_member's_sign": {"agree": 3, "disagree": 0}, "on_each_pair's_order": {"agree": 3, "disagree": 0}, "mean_difference": -0.0767, "mean_absolute_difference_as_percent_of_the_mean_size": 0.7, "mean_absolute_difference_in_changes_between_members_as_percent_of_their_mean_size": 3.5}, "CCSD(T) against ωB97M-V": {"on_each_member's_sign": {"agree": 3, "disagree": 0}, "on_each_pair's_order": {"agree": 3, "disagree": 0}, "mean_difference": 0.0, "mean_absolute_difference_as_percent_of_the_mean_size": 0.2, "mean_absolute_difference_in_changes_between_members_as_percent_of_their_mean_size": 6.1}}}, {"quantity": "the threshold at 0 K of dissociative attachment, with the electron on what remains, in eV", "methods_and_checks": ["A threshold is the least energy that an electron has to bring for the parts at rest, with no barrier or resonance calculated, and a negative one means that the step gives out energy. Single points in PySCF, in a triple-zeta basis with diffuse functions (quadruple zeta for CCSD(T)), on ωB97X-D3(BJ) structures, with a shared spin–orbit shift and, unless the value is vertical, zero-point energy. A member may never have been made. Each ion has the lowest form that any start reached. Other isomers weren't searched for, and may lie lower. Thresholds of attachment aren't checked against measurements."], "members": [{"member": "e⁻ + SbH3 → SbH2⁻ + H", "ωB97M-V": 1.46, "PBE0-D3(BJ)": 1.41, "r²SCAN-D4": 1.45, "B2GP-PLYP-D3(BJ)": 1.46, "CCSD(T)": 1.44}, {"member": "e⁻ + SbH2Me → SbHMe⁻ + H", "ωB97M-V": 1.72, "PBE0-D3(BJ)": 1.69, "r²SCAN-D4": 1.73, "B2GP-PLYP-D3(BJ)": 1.71, "CCSD(T)": 1.69}, {"member": "e⁻ + SbHMe2 → SbMe2⁻ + H", "ωB97M-V": 1.95, "PBE0-D3(BJ)": 1.93, "r²SCAN-D4": 1.97, "B2GP-PLYP-D3(BJ)": 1.92, "CCSD(T)": 1.9}], "agreement": {"margin": 0.05, "all methods": {"on_each_member's_sign": {"agree": 3, "disagree": 0}, "on_each_pair's_order": {"agree": 3, "disagree": 0}}, "PBE0-D3(BJ) against ωB97M-V": {"on_each_member's_sign": {"agree": 3, "disagree": 0}, "on_each_pair's_order": {"agree": 3, "disagree": 0}, "mean_difference": -0.0333, "mean_absolute_difference_as_percent_of_the_mean_size": 1.9, "mean_absolute_difference_in_changes_between_members_as_percent_of_their_mean_size": 6.1}, "r²SCAN-D4 against ωB97M-V": {"on_each_member's_sign": {"agree": 3, "disagree": 0}, "on_each_pair's_order": {"agree": 3, "disagree": 0}, "mean_difference": 0.00667, "mean_absolute_difference_as_percent_of_the_mean_size": 0.8, "mean_absolute_difference_in_changes_between_members_as_percent_of_their_mean_size": 6.1}, "B2GP-PLYP-D3(BJ) against ωB97M-V": {"on_each_member's_sign": {"agree": 3, "disagree": 0}, "on_each_pair's_order": {"agree": 3, "disagree": 0}, "mean_difference": -0.0133, "mean_absolute_difference_as_percent_of_the_mean_size": 0.8, "mean_absolute_difference_in_changes_between_members_as_percent_of_their_mean_size": 6.1}, "CCSD(T) against ωB97M-V": {"on_each_member's_sign": {"agree": 3, "disagree": 0}, "on_each_pair's_order": {"agree": 3, "disagree": 0}, "mean_difference": -0.0333, "mean_absolute_difference_as_percent_of_the_mean_size": 1.9, "mean_absolute_difference_in_changes_between_members_as_percent_of_their_mean_size": 6.1}}}]}